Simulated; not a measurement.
{"formula": "Rb2LiInAs2", "space_group": "Ibam", "property": "spin–orbit splittings at the band edges", "method": {"name": "r²SCAN with spin–orbit coupling", "program": "dft", "known_error": "In our tests on 11 semiconductors with no atom heavier than tellurium, r²SCAN's split-off energies were typically 5% under the measured ones (in Carrier and Wei, arXiv:cond-mat/0403409), while its gaps are usually too narrow, and its spin splittings have had only one test against measurement (Sakano et al., arXiv:1205.3005)."}, "notes": ["The bands, and so the gap, were made self-consistent with spin–orbit coupling, with no atom moved.", "The crystal has an inversion, which with time reversal keeps every level twofold, so no band's spins are split.", "Coordinates of k are in the reciprocal axes of the conventional cell.", "The remaining notes are on the crystal's structure and ground state.", "The gap in r²SCAN+rVV10 is typically 20 to 30% too narrow, by our tests."], "caution": "The crystal's structure or ground state is in some doubt; see the notes after the results.", "values": {"r²SCAN_gap_without_the_coupling_eV": 1.25, "r²SCAN_gap_with_the_coupling_eV": 1.21, "valence_top_at": "zone-boundary point k = (0, 1, 0)", "conduction_bottom_at": "Γ", "valence_spin_splitting_meV": 0, "valence_spin_splitting_coefficient_α_eV_Å": 0, "conduction_spin_splitting_meV": 0, "conduction_spin_splitting_coefficient_α_eV_Å": 0}, "structure": {"cell": {"a": 6.516, "b": 15.864, "c": 6.615}, "sites": [["Rb", "8j", 0.235, 0.1748, 0], ["Li", "4a", 0, 0, 0.25], ["In", "4b", 0.5, 0, 0.25], ["As", "8j", 0.2394, 0.4068, 0]], "relaxed_in": "r²SCAN+rVV10", "starting_structure": "a calculated one, made by putting other elements into a structure from the Materials Project or the Crystallography Open Database and relaxing it with the learned potential PET-OMat"}, "ground_state": {"method": "r²SCAN+rVV10", "program": "dft", "energy_above_hull_meV_per_atom": 13, "magnetic_order": "none"}, "notes_on_the_results": {"notes": ["Without the coupling, neither edge is a threefold level that lies clear of the other bands, so no split-off energy is given.", "The remaining notes are on the crystal's structure and ground state.", "The crystal lies 13 meV per atom above another structure of this formula, one built by analogy with a form of K₂LiInAs₂, in space group Cmce."]}, "run_times": {"this_property": ["r²SCAN single point, 2 runs (12 atoms): 8 s (32 k-points) and 11 s (120 k-points) on 4 vCPUs (Intel Xeon).", "r²SCAN single point with band energies (12 atoms, 32 k-points, bands at 60 k-points): 15 s on 16 vCPUs (Intel Xeon).", "r²SCAN single point with band energies (12 atoms, 32 k-points, bands at 16 k-points): 10 s on 4 vCPUs (Intel Xeon).", "r²SCAN+SOC single point with band energies (12 atoms, 32 k-points, with a search for the band edges over many further k-points): 10 s on 16 vCPUs (AMD EPYC).", "Together these used 8.6 vCPU-minutes."]}}